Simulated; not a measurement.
{"formula": "Ca2MgGa2", "space_group": "C2/m", "property": "optical response and colour of a metal", "method": {"name": "r²SCAN", "program": "dft", "known_error": "In our tests on 21 metals, its reflectance near 633 nm missed the measured one by 4 percentage points in the median, but by 19 to 28 in copper, TiN and AuAl₂, and in an earlier test by 38 in VN."}, "notes": ["The spectrum is that of independent particles, without local fields or spin–orbit coupling. The free electrons' damping isn't calculated, but taken as 0.1 eV. The transitions between bands are smeared by 0.1 eV, and their lifetimes, which would smooth peaks and dips, are left out.", "A reflectance is a flat surface's at normal incidence, and the colour is that of its mirror reflection in daylight. They and ε are means over polarisations. The film is free-standing and has that mean ε, and the sunlight is AM1.5G. The sphere is far smaller than the wavelength, and a value for a range is a mean over photon energy.", "The lowest plasmon is taken as the first energy at which ε₁ rises through zero with an ε₂ under 2, or under 5 if that zero is sharp. The strongest peak of energy loss can lie far higher. Over 8 eV ε₁ often grazes zero, so the plasmon can be many eV wide, and another zero could have counted. Its energy hasn't been tested against measurement."], "structure": {"cell": {"a": 11.657, "b": 4.514, "c": 10.967, "beta": 118.7}, "sites": [["Ca", "4i", 0.0094, 0, 0.1819], ["Ca", "4i", 0.1834, 0, 0.6038], ["Mg", "4i", 0.2777, 0, 0.1263], ["Ga", "4i", 0.3757, 0, 0.932], ["Ga", "4i", 0.4839, 0, 0.6092]], "relaxed_in": "r²SCAN", "starting_structure": "a calculated one from the Alexandria database"}, "values": {"unscreened_plasma_energy_of_free_electrons_eV": 3.7, "least_unscreened_plasma_energy_over_polarisations_eV": 3.15, "polarisation_of_plasmon_and_onset": "in the direction in which the crystal conducts best", "lowest_plasmon_eV": 11.97, "interband_onset_eV": null, "reflectance_percent": {"450 nm": 49, "550 nm": 61, "633 nm": 62, "650 nm": 62}, "permittivity_at_633_nm": {"ε1": -8.5, "ε2": 17}, "interband_ε2": {"0.5 eV": 47, "0.75 eV": 23, "1 eV": 21, "1.25 eV": 23, "1.5 eV": 27, "2 eV": 16, "3 eV": 7.8, "5 eV": 4.8}, "plasmonic_quality_−ε1/ε2_at_633_nm": 0.49, "colour_CIELAB": {"L*": 82, "a*": -2, "b*": 9, "C*": 9}, "sunlight_absorbed_by_an_opaque_piece_percent": 40, "daylight_through_a_10_nm_film_percent": 31, "width_of_hyperbolic_range_eV": 0.0, "absorption_of_a_small_sphere_in_water_um2_per_um3": {"400 to 700 nm": 24, "700 to 1350 nm": 6.1}, "mean_interband_ε2_from_800_to_2500_nm": 26}, "ground_state": {"method": "r²SCAN", "program": "dft", "energy_above_hull_meV_per_atom": 23, "magnetic_order": "none"}, "notes_on_the_results": {"notes": ["The free electrons' plasma energy is 3.70 eV (4.2 along b, 3.7 at 10° from a and 3.2 at 39° from c). The plasmon is given for light polarised in the direction in which the crystal conducts best. That polarisation's ε₁ first rises through zero at 1.23 eV, but with an ε₂ of 14 that is too damped to count as a plasmon. The lowest zero that is sharp, or has little loss, is the plasmon at 11.97 eV.", "Up to 8 eV, the mean ε₂ of the transitions between bands has a local peak of 27 at 1.4 eV. For light polarised in the direction in which the crystal conducts best, the ε₂ of the transitions between bands is already over 1 at 0.3 eV, the lowest energy that is looked at, so no onset is given. A clear window, in which it stays under 1 just above the plasmon, is looked for only where the plasmon lies under 5 eV.", "At 633 nm, depending on the polarisation, the reflectance runs from 57 to 66%, a contrast of 8 points by the unrounded values.", "The absorption of a small sphere of it in water has no strong, clear peak between 0.5 and 5 eV, but rises to 96 μm² per μm³ by 5 eV. The sphere's plasmon needs ε₁ near −3.5 and a small ε₂.", "From 0.89 eV to 1.47 eV, ε₁ is negative for one polarisation and positive for another. But to count as hyperbolic it has to be larger in size than ε₂ in both, and no such range is 0.05 eV wide. Within that stretch it comes nearest at 1.36 eV, where ε is −7.3 + 26i at 20° from c and 4.9 + 20i along b."]}, "run_times": {"this_property": ["r²SCAN single point with independent-particle optics (10 atoms, 288 k-points, 144-point k-mesh for the optics, 149 bands, k·p interpolation between the k-points): 42 s on 16 vCPUs (AMD EPYC)."]}}